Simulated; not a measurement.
{"formula": "PtRhTe2", "space_group": "R3m", "property": "relaxed structure and formation energy", "method": {"name": "r²SCAN+rVV10", "program": "our DFT code", "known_error": "On layered crystals in our tests, it missed measured formation enthalpies by 0.08 eV per atom and volumes by 1.9% on average. Its competing phases and elements may have used any of our builds. Put on one zero, their energies agreed within 0.13 meV per atom in nine of ten, but about one magnetic run in fifty ended in another state."}, "notes": ["A learned potential took the relaxation's first steps, and DFT finished it. No distortion of lower symmetry was looked for, except any that an order of spins or orbitals brings, so the crystal may be unstable against one.", "The values with spin–orbit coupling rest on a further run, with no atom moved. All the others leave it out. In our tests on six compounds, our DFT code and VASP differed by 0.01 eV per atom on average in the coupling's effect on the formation energy.", "The hull is built from a list of measured and predicted phases of these elements, in the same method. Most of those were relaxed by a learned potential and then loosely by DFT, which in a few left the potential's cell as it was.", "In our tests the cohesive energies of 22 transition metals missed by 0.4 eV per atom on average, and a compound carries its elements' errors in proportion.", "The states at the Fermi level are averaged over about 0.1 eV.", "A label such as Te1 counts that element's sites, in the structure's order.", "The formation energy is relative to fcc Pt, fcc Rh and trigonal Te.", "Our list of phases has no other structure of this formula, so none was compared."], "structure": {"cell": {"a": 3.946, "c": 20.002}, "sites": [["Pt", "3a", 0, 0, 0], ["Rh", "3a", 0, 0, 0.2596], ["Te", "3a", 0, 0, 0.5345], ["Te", "3a", 0, 0, 0.7272]], "relaxed_in": "r²SCAN+rVV10", "before_relaxation": {"source": "a calculated one from the Alexandria database", "space_group": "R3m", "cell": {"a": 3.979, "c": 20.372}, "sites": [["Pt", "3a", 0, 0, 0], ["Rh", "3a", 0, 0, 0.2585], ["Te", "3a", 0, 0, 0.5342], ["Te", "3a", 0, 0, 0.7264]]}}, "values": {"formation_energy_eV_per_atom": -0.269, "energy_above_hull_meV_per_atom": 118, "cohesive_energy_eV_per_atom": 4.51, "band_gap_eV": 0.0, "states_at_fermi_level_per_eV_per_atom": 0.54, "unenhanced_sommerfeld_coefficient_mJ_per_K2_per_mol_of_atoms": 1.27, "density_g_per_cm3": 10.21, "volume_Å3_per_atom": 22.48, "magnetic_order": "none", "formation_energy_with_spin_orbit_eV_per_atom": -0.251, "band_gap_with_spin_orbit_eV": 0.0, "states_at_fermi_level_with_spin_orbit_per_eV_per_atom": 0.54, "dimensions_of_bonding": 2, "is_polar": true, "nearest_neighbours_Å": {"Rh–Te": 2.56, "Pt–Te": 2.58}, "neighbours": {"Pt": "3 Te at 2.58 Å and 3 Rh at 2.71 Å", "Rh": "3 Te at 2.56 Å and 3 Pt at 2.71 Å", "Te1": "3 Rh at 2.56 Å", "Te2": "3 Pt at 2.58 Å"}, "shortest_distances_of_other_pairs_Å": {"Pt–Pt": 3.95, "Rh–Rh": 3.95}, "lowest_mixture_of_other_formulas": [{"formula": "PtTe", "space_group": "R-3m", "share_of_atoms": 0.5, "formation_energy_eV_per_atom": -0.367, "structure_is_from": "the Materials Project"}, {"formula": "RhTe", "space_group": "P2_1/c", "share_of_atoms": 0.5, "formation_energy_eV_per_atom": -0.406, "structure_is_by_analogy": true}], "energy_above_that_mixture_meV_per_atom": 118}, "repeats": [{"of": "relaxation and ground state", "report": ["VASP relaxed PtRhTe₂ again in r²SCAN+rVV10, from our DFT code's structure but with its own starting spins, with VASP's own PAW files and energies of the elements. Our DFT code's values are in brackets.", "It has space group R3m, with a = 3.944 Å (3.946 Å), c = 20.046 Å (20.002 Å), and no atom shifted by more than 0.005 Å within the cell.", "Formation energy: −0.274 eV per atom (−0.269).", "Volume: 22.50 Å³ per atom (22.48).", "Gap: 0.00 eV (0.00)."], "run_times": {"this_calculation": ["The learned potential PET-OMat, finite-difference Hessian to precondition DFT's relaxation, 3 runs (4 atoms): 9 to 11 s each on 4 vCPUs (AMD EPYC), summing to 30 s."]}}], "notes_on_the_results": {"notes": ["Through its 3 Te, Pt shares corners with 6 Pt (Pt–Te–Pt 100°). Through its 3 Te, Rh shares corners with 6 Rh (Rh–Te–Rh 101°).", "The strongest bonds, judged by their lengths, form layers, and the shortest contact between those is Te–Te at 3.62 Å.", "No lower state came from starting with parallel or opposed spins."]}, "run_times": {"relaxation_and_ground_state": ["The learned potential PET-MAD, first guess at the structure, which DFT may not use (4 atoms): 9 s on 4 vCPUs (AMD EPYC).", "Our DFT code, r²SCAN+rVV10 single point, 6 runs: from 4 s (4 atoms, 392 k-points, light settings) to 22 s (8 atoms, 196 k-points, spin-polarised, light settings) on 4 vCPUs, summing to 65 s.", "Our DFT code, r²SCAN+rVV10 single point, 2 runs (8 atoms, 196 k-points, spin-polarised, light settings): 13 to 14 s each on 16 vCPUs (Intel Xeon).", "Our DFT code, r²SCAN+rVV10 relaxation (4 atoms, 500 k-points, 7 steps): 22 s on 4 vCPUs (Intel Xeon).", "Our DFT code, r²SCAN+rVV10 relaxation (4 atoms, 2,704 k-points, 6 steps): 30 s on 16 vCPUs (Intel Xeon).", "Our DFT code, r²SCAN+rVV10 single point with band energies (4 atoms, 500 k-points, bands at 266 k-points): 19 s on 4 vCPUs (Intel Xeon).", "Our DFT code, r²SCAN+rVV10 single point with density of states (4 atoms, 1,728 k-points): 26 s on 4 vCPUs (Intel Xeon).", "Our DFT code, r²SCAN+rVV10+SOC single point with density of states (4 atoms, 1,728 k-points): 40 s on 16 vCPUs (Intel Xeon).", "Together these used 35 vCPU-minutes."]}}